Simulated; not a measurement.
{"series": "A film of a wurtzite-type crystal (0001), 8 cation planes thick, at the polar bulk's lattice, between Pt(001) electrodes", "what_changes": "the film", "about": "These values are gathered from the members' own records, and the series may have further members that aren't given here. A pair of members is compared in the methods that have both. The methods disagree on it if two put it in opposite orders, each by more than any stated margin, and it's otherwise too close to tell if one is within that margin. Signs are counted likewise. A percentage is null where the mean size is within the margin. Agreement between methods doesn't show that they're right.", "quantities": [{"quantity": "the electron barrier at the top electrode, with the polarisation pointing towards it, with HSE06's band edges, in eV", "methods_and_checks": ["Each is a shorted, periodic stack at 0 K, relaxed in r²SCAN+rVV10 in VASP from one domain, with interfaces that the learned potential PET-MAD proposed. The other methods are single points on that structure. The electrodes are strained onto the film, by amounts and in cells that can differ between members. An alloy is one ordered arrangement. A stack with an electrode of pure Fe, Co or Ni has collinear spin, and any other has no spin, even if it's magnetic. A barrier is the distance from the Fermi level to the film's band edge, extrapolated to its outermost cations along the straight line of the electrostatic potential at its middle's atoms, whose slope is the field. In a polar (001) fluorite that line is fitted with a tail from each face, which falls to 31% a plane, so its field is the one that the middle would have without the faces' distortions. The values with HSE06's edges are r²SCAN+rVV10's, moved by HSE06's shift of the edge in the film's bulk, so for one bulk their changes are r²SCAN+rVV10's own. These ideal interfaces miss our marks against measured ones, which are rough, oxidised and full of defects. Our 52 barriers with HSE06's edges are a mean of 0.6 eV (28%) off, counting three that we couldn't calculate as wholly wrong, and their changes between electrodes 0.47 eV (94%), with 71% of signs right. In GaN the Fermi level always came out too near the valence band, by up to 1.2 eV. In our own tests, HSE06 in the whole stack differed from its edges alone by a mean of 0.15 eV, and by up to 0.7 (25%). An electrode twice as thick moved two stacks' barriers by up to 0.07 eV (3%), and Quantum ESPRESSO matched VASP's PBEsol barriers to a mean of 0.01 eV (under 1%). Faces of nearly the same energy can have very different barriers, and the search can miss a lower one. Between HfO₂, Hf₀.₅Zr₀.₅O₂ and ZrO₂ on one electrode, beyond the usual shift between those films, 30% of the barriers differed by over 0.25 eV (14% of their mean), and the worst by 2.5 eV, which can reverse the change on switching. So such a difference may come from the face that was found, and not from the film or electrode."], "members": [{"member": "AlN", "note": "Its cell has 58 Å², with an electrode strained by up to 3%.", "HSE06's edges on r²SCAN+rVV10's line-up": 3.71}, {"member": "Al₀.₆₇Sc₀.₃₃N", "note": "Its cell has 83 Å², with an electrode strained by up to 6%.", "HSE06's edges on r²SCAN+rVV10's line-up": 2.37}]}, {"quantity": "the electron barrier at the top electrode, with the polarisation pointing towards it, in eV", "methods_and_checks": ["Each is a shorted, periodic stack at 0 K, relaxed in r²SCAN+rVV10 in VASP from one domain, with interfaces that the learned potential PET-MAD proposed. The other methods are single points on that structure. The electrodes are strained onto the film, by amounts and in cells that can differ between members. An alloy is one ordered arrangement. A stack with an electrode of pure Fe, Co or Ni has collinear spin, and any other has no spin, even if it's magnetic. A barrier is the distance from the Fermi level to the film's band edge, extrapolated to its outermost cations along the straight line of the electrostatic potential at its middle's atoms, whose slope is the field. In a polar (001) fluorite that line is fitted with a tail from each face, which falls to 31% a plane, so its field is the one that the middle would have without the faces' distortions. These ideal interfaces miss our marks against measured ones, which are rough, oxidised and full of defects. Our 52 barriers with HSE06's edges are a mean of 0.6 eV (28%) off, counting three that we couldn't calculate as wholly wrong, and their changes between electrodes 0.47 eV (94%), with 71% of signs right. In GaN the Fermi level always came out too near the valence band, by up to 1.2 eV. In our own tests, HSE06 in the whole stack differed from its edges alone by a mean of 0.15 eV, and by up to 0.7 (25%). An electrode twice as thick moved two stacks' barriers by up to 0.07 eV (3%), and Quantum ESPRESSO matched VASP's PBEsol barriers to a mean of 0.01 eV (under 1%). Faces of nearly the same energy can have very different barriers, and the search can miss a lower one. Between HfO₂, Hf₀.₅Zr₀.₅O₂ and ZrO₂ on one electrode, beyond the usual shift between those films, 30% of the barriers differed by over 0.25 eV (14% of their mean), and the worst by 2.5 eV, which can reverse the change on switching. So such a difference may come from the face that was found, and not from the film or electrode."], "members": [{"member": "AlN", "note": "Its cell has 58 Å², with an electrode strained by up to 3%.", "r²SCAN+rVV10": 3.62, "PBEsol": 3.08, "LDA": 3.17, "RPBE": 3.15, "TASK": 4.55}, {"member": "Al₀.₆₇Sc₀.₃₃N", "note": "Its cell has 83 Å², with an electrode strained by up to 6%.", "r²SCAN+rVV10": 2.03, "PBEsol": 1.7, "LDA": 1.66, "RPBE": 1.8, "TASK": 2.52}], "agreement": {"margin": 0.05, "all methods": {"on_each_member's_sign": {"agree": 2, "disagree": 0}, "on_each_pair's_order": {"agree": 1, "disagree": 0}}, "PBEsol against r²SCAN+rVV10": {"on_each_member's_sign": {"agree": 2, "disagree": 0}, "on_each_pair's_order": {"agree": 1, "disagree": 0}, "mean_difference": -0.435, "mean_absolute_difference_as_percent_of_the_mean_size": 15.4, "mean_absolute_difference_in_changes_between_members_as_percent_of_their_mean_size": 13.2}, "LDA against r²SCAN+rVV10": {"on_each_member's_sign": {"agree": 2, "disagree": 0}, "on_each_pair's_order": {"agree": 1, "disagree": 0}, "mean_difference": -0.41, "mean_absolute_difference_as_percent_of_the_mean_size": 14.5, "mean_absolute_difference_in_changes_between_members_as_percent_of_their_mean_size": 5.0}, "RPBE against r²SCAN+rVV10": {"on_each_member's_sign": {"agree": 2, "disagree": 0}, "on_each_pair's_order": {"agree": 1, "disagree": 0}, "mean_difference": -0.35, "mean_absolute_difference_as_percent_of_the_mean_size": 12.4, "mean_absolute_difference_in_changes_between_members_as_percent_of_their_mean_size": 15.1}, "TASK against r²SCAN+rVV10": {"on_each_member's_sign": {"agree": 2, "disagree": 0}, "on_each_pair's_order": {"agree": 1, "disagree": 0}, "mean_difference": 0.71, "mean_absolute_difference_as_percent_of_the_mean_size": 25.1, "mean_absolute_difference_in_changes_between_members_as_percent_of_their_mean_size": 27.7}}}, {"quantity": "the electron barrier at the top electrode, with the polarisation pointing away from it, with HSE06's band edges, in eV", "methods_and_checks": ["Each is a shorted, periodic stack at 0 K, relaxed in r²SCAN+rVV10 in VASP from one domain, with interfaces that the learned potential PET-MAD proposed. The other methods are single points on that structure. The electrodes are strained onto the film, by amounts and in cells that can differ between members. An alloy is one ordered arrangement. A stack with an electrode of pure Fe, Co or Ni has collinear spin, and any other has no spin, even if it's magnetic. A barrier is the distance from the Fermi level to the film's band edge, extrapolated to its outermost cations along the straight line of the electrostatic potential at its middle's atoms, whose slope is the field. In a polar (001) fluorite that line is fitted with a tail from each face, which falls to 31% a plane, so its field is the one that the middle would have without the faces' distortions. The values with HSE06's edges are r²SCAN+rVV10's, moved by HSE06's shift of the edge in the film's bulk, so for one bulk their changes are r²SCAN+rVV10's own. These ideal interfaces miss our marks against measured ones, which are rough, oxidised and full of defects. Our 52 barriers with HSE06's edges are a mean of 0.6 eV (28%) off, counting three that we couldn't calculate as wholly wrong, and their changes between electrodes 0.47 eV (94%), with 71% of signs right. In GaN the Fermi level always came out too near the valence band, by up to 1.2 eV. In our own tests, HSE06 in the whole stack differed from its edges alone by a mean of 0.15 eV, and by up to 0.7 (25%). An electrode twice as thick moved two stacks' barriers by up to 0.07 eV (3%), and Quantum ESPRESSO matched VASP's PBEsol barriers to a mean of 0.01 eV (under 1%). Faces of nearly the same energy can have very different barriers, and the search can miss a lower one. Between HfO₂, Hf₀.₅Zr₀.₅O₂ and ZrO₂ on one electrode, beyond the usual shift between those films, 30% of the barriers differed by over 0.25 eV (14% of their mean), and the worst by 2.5 eV, which can reverse the change on switching. So such a difference may come from the face that was found, and not from the film or electrode."], "members": [{"member": "AlN", "note": "Its cell has 58 Å², with an electrode strained by up to 3%.", "HSE06's edges on r²SCAN+rVV10's line-up": 3.54}, {"member": "Al₀.₆₇Sc₀.₃₃N", "note": "Its cell has 83 Å², with an electrode strained by up to 6%.", "HSE06's edges on r²SCAN+rVV10's line-up": 2.17}]}, {"quantity": "the electron barrier at the top electrode, with the polarisation pointing away from it, in eV", "methods_and_checks": ["Each is a shorted, periodic stack at 0 K, relaxed in r²SCAN+rVV10 in VASP from one domain, with interfaces that the learned potential PET-MAD proposed. The other methods are single points on that structure. The electrodes are strained onto the film, by amounts and in cells that can differ between members. An alloy is one ordered arrangement. A stack with an electrode of pure Fe, Co or Ni has collinear spin, and any other has no spin, even if it's magnetic. A barrier is the distance from the Fermi level to the film's band edge, extrapolated to its outermost cations along the straight line of the electrostatic potential at its middle's atoms, whose slope is the field. In a polar (001) fluorite that line is fitted with a tail from each face, which falls to 31% a plane, so its field is the one that the middle would have without the faces' distortions. These ideal interfaces miss our marks against measured ones, which are rough, oxidised and full of defects. Our 52 barriers with HSE06's edges are a mean of 0.6 eV (28%) off, counting three that we couldn't calculate as wholly wrong, and their changes between electrodes 0.47 eV (94%), with 71% of signs right. In GaN the Fermi level always came out too near the valence band, by up to 1.2 eV. In our own tests, HSE06 in the whole stack differed from its edges alone by a mean of 0.15 eV, and by up to 0.7 (25%). An electrode twice as thick moved two stacks' barriers by up to 0.07 eV (3%), and Quantum ESPRESSO matched VASP's PBEsol barriers to a mean of 0.01 eV (under 1%). Faces of nearly the same energy can have very different barriers, and the search can miss a lower one. Between HfO₂, Hf₀.₅Zr₀.₅O₂ and ZrO₂ on one electrode, beyond the usual shift between those films, 30% of the barriers differed by over 0.25 eV (14% of their mean), and the worst by 2.5 eV, which can reverse the change on switching. So such a difference may come from the face that was found, and not from the film or electrode."], "members": [{"member": "AlN", "note": "Its cell has 58 Å², with an electrode strained by up to 3%.", "r²SCAN+rVV10": 3.45, "PBEsol": 2.94, "LDA": 3.05, "RPBE": 3.0, "TASK": 4.35}, {"member": "Al₀.₆₇Sc₀.₃₃N", "note": "Its cell has 83 Å², with an electrode strained by up to 6%.", "r²SCAN+rVV10": 1.83, "PBEsol": 1.51, "LDA": 1.48, "RPBE": 1.61, "TASK": 2.31}], "agreement": {"margin": 0.05, "all methods": {"on_each_member's_sign": {"agree": 2, "disagree": 0}, "on_each_pair's_order": {"agree": 1, "disagree": 0}}, "PBEsol against r²SCAN+rVV10": {"on_each_member's_sign": {"agree": 2, "disagree": 0}, "on_each_pair's_order": {"agree": 1, "disagree": 0}, "mean_difference": -0.415, "mean_absolute_difference_as_percent_of_the_mean_size": 15.7, "mean_absolute_difference_in_changes_between_members_as_percent_of_their_mean_size": 11.7}, "LDA against r²SCAN+rVV10": {"on_each_member's_sign": {"agree": 2, "disagree": 0}, "on_each_pair's_order": {"agree": 1, "disagree": 0}, "mean_difference": -0.375, "mean_absolute_difference_as_percent_of_the_mean_size": 14.2, "mean_absolute_difference_in_changes_between_members_as_percent_of_their_mean_size": 3.1}, "RPBE against r²SCAN+rVV10": {"on_each_member's_sign": {"agree": 2, "disagree": 0}, "on_each_pair's_order": {"agree": 1, "disagree": 0}, "mean_difference": -0.335, "mean_absolute_difference_as_percent_of_the_mean_size": 12.7, "mean_absolute_difference_in_changes_between_members_as_percent_of_their_mean_size": 14.2}, "TASK against r²SCAN+rVV10": {"on_each_member's_sign": {"agree": 2, "disagree": 0}, "on_each_pair's_order": {"agree": 1, "disagree": 0}, "mean_difference": 0.69, "mean_absolute_difference_as_percent_of_the_mean_size": 26.1, "mean_absolute_difference_in_changes_between_members_as_percent_of_their_mean_size": 25.9}}}, {"quantity": "the upward polarisation in the film's middle, as a share of the bulk's at the same strain, after relaxing from the upward state", "methods_and_checks": ["Each is a shorted, periodic stack at 0 K, relaxed in r²SCAN+rVV10 in VASP from one domain, with interfaces that the learned potential PET-MAD proposed. The other methods are single points on that structure. The electrodes are strained onto the film, by amounts and in cells that can differ between members. An alloy is one ordered arrangement. A stack with an electrode of pure Fe, Co or Ni has collinear spin, and any other has no spin, even if it's magnetic. The barriers' changes on switching also miss our mark. Eight are a mean of 0.7 eV (130%) from measured ones, which is worse than guessing no change. SrRuO₃'s screening length on BaTiO₃ is 2.1 and 3.4 times two measured ones. An electrode twice as thick moved two stacks' changes by 0.05 eV (14 and 10%). Faces of nearly the same energy can have very different barriers, and the search can miss a lower one. Between HfO₂, Hf₀.₅Zr₀.₅O₂ and ZrO₂ on one electrode, beyond the usual shift between those films, 30% of the barriers differed by over 0.25 eV (14% of their mean), and the worst by 2.5 eV, which can reverse the change on switching. So such a difference may come from the face that was found, and not from the film or electrode."], "members": [{"member": "AlN", "note": "Its cell has 58 Å², with an electrode strained by up to 3%.", "r²SCAN+rVV10": 1.0}, {"member": "Al₀.₆₇Sc₀.₃₃N", "note": "Its cell has 83 Å², with an electrode strained by up to 6%."}]}, {"quantity": "the top electrode's electron barrier with the polarisation pointing away from it, less that with it pointing towards it, in eV", "methods_and_checks": ["Each is a shorted, periodic stack at 0 K, relaxed in r²SCAN+rVV10 in VASP from one domain, with interfaces that the learned potential PET-MAD proposed. The other methods are single points on that structure. The electrodes are strained onto the film, by amounts and in cells that can differ between members. An alloy is one ordered arrangement. A stack with an electrode of pure Fe, Co or Ni has collinear spin, and any other has no spin, even if it's magnetic. A barrier is the distance from the Fermi level to the film's band edge, extrapolated to its outermost cations along the straight line of the electrostatic potential at its middle's atoms, whose slope is the field. In a polar (001) fluorite that line is fitted with a tail from each face, which falls to 31% a plane, so its field is the one that the middle would have without the faces' distortions. A cubic electrode on a perovskite starts from one registry in both polarities, and otherwise each polarity has its own lowest interfaces. A change in their bonding can outweigh the imperfect screening, and reverse the sign. The barriers' changes on switching also miss our mark. Eight are a mean of 0.7 eV (130%) from measured ones, which is worse than guessing no change. SrRuO₃'s screening length on BaTiO₃ is 2.1 and 3.4 times two measured ones. An electrode twice as thick moved two stacks' changes by 0.05 eV (14 and 10%). Faces of nearly the same energy can have very different barriers, and the search can miss a lower one. Between HfO₂, Hf₀.₅Zr₀.₅O₂ and ZrO₂ on one electrode, beyond the usual shift between those films, 30% of the barriers differed by over 0.25 eV (14% of their mean), and the worst by 2.5 eV, which can reverse the change on switching. So such a difference may come from the face that was found, and not from the film or electrode."], "members": [{"member": "AlN", "note": "Its cell has 58 Å², with an electrode strained by up to 3%.", "PBEsol": -0.14, "LDA": -0.12, "RPBE": -0.15}, {"member": "Al₀.₆₇Sc₀.₃₃N", "note": "Its cell has 83 Å², with an electrode strained by up to 6%."}]}, {"quantity": "the top electrode's effective screening length, in Å", "methods_and_checks": ["Each is a shorted, periodic stack at 0 K, relaxed in r²SCAN+rVV10 in VASP from one domain, with interfaces that the learned potential PET-MAD proposed. The other methods are single points on that structure. The electrodes are strained onto the film, by amounts and in cells that can differ between members. An alloy is one ordered arrangement. A stack with an electrode of pure Fe, Co or Ni has collinear spin, and any other has no spin, even if it's magnetic. A barrier is the distance from the Fermi level to the film's band edge, extrapolated to its outermost cations along the straight line of the electrostatic potential at its middle's atoms, whose slope is the field. In a polar (001) fluorite that line is fitted with a tail from each face, which falls to 31% a plane, so its field is the one that the middle would have without the faces' distortions. The effective screening length is ε₀ times the barrier's change on switching, over the displacement field's. A cubic electrode on a perovskite starts from one registry in both polarities, and otherwise each polarity has its own lowest interfaces. A change in their bonding can outweigh the imperfect screening, and reverse the sign. The barriers' changes on switching also miss our mark. Eight are a mean of 0.7 eV (130%) from measured ones, which is worse than guessing no change. SrRuO₃'s screening length on BaTiO₃ is 2.1 and 3.4 times two measured ones. An electrode twice as thick moved two stacks' changes by 0.05 eV (14 and 10%). Faces of nearly the same energy can have very different barriers, and the search can miss a lower one. Between HfO₂, Hf₀.₅Zr₀.₅O₂ and ZrO₂ on one electrode, beyond the usual shift between those films, 30% of the barriers differed by over 0.25 eV (14% of their mean), and the worst by 2.5 eV, which can reverse the change on switching. So such a difference may come from the face that was found, and not from the film or electrode."], "members": [{"member": "AlN", "note": "Its cell has 58 Å², with an electrode strained by up to 3%.", "r²SCAN+rVV10": -0.006}, {"member": "Al₀.₆₇Sc₀.₃₃N", "note": "Its cell has 83 Å², with an electrode strained by up to 6%."}]}, {"quantity": "the field along the polarisation, in MV/cm", "methods_and_checks": ["Each is a shorted, periodic stack at 0 K, relaxed in r²SCAN+rVV10 in VASP from one domain, with interfaces that the learned potential PET-MAD proposed. The other methods are single points on that structure. The electrodes are strained onto the film, by amounts and in cells that can differ between members. An alloy is one ordered arrangement. A stack with an electrode of pure Fe, Co or Ni has collinear spin, and any other has no spin, even if it's magnetic. A barrier is the distance from the Fermi level to the film's band edge, extrapolated to its outermost cations along the straight line of the electrostatic potential at its middle's atoms, whose slope is the field. In a polar (001) fluorite that line is fitted with a tail from each face, which falls to 31% a plane, so its field is the one that the middle would have without the faces' distortions. A cubic electrode on a perovskite starts from one registry in both polarities, and otherwise each polarity has its own lowest interfaces. A change in their bonding can outweigh the imperfect screening, and reverse the sign. The barriers' changes on switching also miss our mark. Eight are a mean of 0.7 eV (130%) from measured ones, which is worse than guessing no change. SrRuO₃'s screening length on BaTiO₃ is 2.1 and 3.4 times two measured ones. An electrode twice as thick moved two stacks' changes by 0.05 eV (14 and 10%). Faces of nearly the same energy can have very different barriers, and the search can miss a lower one. Between HfO₂, Hf₀.₅Zr₀.₅O₂ and ZrO₂ on one electrode, beyond the usual shift between those films, 30% of the barriers differed by over 0.25 eV (14% of their mean), and the worst by 2.5 eV, which can reverse the change on switching. So such a difference may come from the face that was found, and not from the film or electrode."], "members": [{"member": "AlN", "note": "Its cell has 58 Å², with an electrode strained by up to 3%.", "PBEsol": 0.8, "LDA": 0.68, "RPBE": 0.87, "TASK": 1.14}, {"member": "Al₀.₆₇Sc₀.₃₃N", "note": "Its cell has 83 Å², with an electrode strained by up to 6%."}]}]}